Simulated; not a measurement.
{"formula": "Sc3RhN", "space_group": "Cmcm", "property": "relaxed structure and formation energy", "method": {"name": "r²SCAN", "program": "dft", "known_error": "On compounds other than oxides and halides in our tests, it missed measured formation enthalpies by 0.06 eV per atom and volumes by 1.6% on average. Its competing phases and elements may have used any of our builds. Put on one zero, their energies agreed within 0.13 meV per atom in nine of ten, but about one magnetic run in fifty ended in another state."}, "notes": ["A learned potential took the relaxation's first steps, and DFT finished it. No distortion of lower symmetry was looked for, except any that an order of spins or orbitals brings, so the crystal may be unstable against one.", "In our tests the cohesive energies of 22 transition metals missed by 0.4 eV per atom on average, and a compound carries its elements' errors in proportion.", "The states at the Fermi level are averaged over about 0.1 eV.", "A label such as Sc1 counts that element's sites, in the structure's order.", "The formation energy is relative to hcp Sc (ferromagnetic in r²SCAN, unlike the real metal; the moments lower that metal by about 40 meV per Sc atom), fcc Rh and N₂ molecules."], "values": {"formation_energy_eV_per_atom": -1.224, "cohesive_energy_eV_per_atom": 5.69, "band_gap_eV": 0.0, "states_at_fermi_level_per_eV_per_atom": 0.4, "unenhanced_sommerfeld_coefficient_mJ_per_K2_per_mol_of_atoms": 0.95, "density_g_per_cm3": 5.18, "volume_Å3_per_atom": 16.13, "magnetic_order": "antiferromagnetic", "kind_of_order_is_decided_in_this_method": true, "net_moment_μB_per_formula_unit": 0.0, "dimensions_of_bonding": 3, "is_polar": false, "nearest_neighbours_Å": {"Sc–N": 2.22, "Sc–Rh": 2.72}, "neighbours": {"Sc1": "2 N at 2.22 Å (147° apart), 2 Rh at 2.72 Å and 10 Sc (4 at 3.15, 4 at 3.17 and 2 at 3.25 Å)", "Sc2": "2 N at 2.25 Å (92° apart), 3 Rh (2 at 2.79 and 1 at 2.89 Å) and 10 Sc at 3.12 to 3.40 Å", "Rh": "8 Sc (2 at 2.72, 4 at 2.79 and 2 at 2.89 Å) and 2 Rh at 3.25 Å", "N": "6 Sc (2 at 2.22 and 4 at 2.25 Å) [NSc₆ octahedron]"}, "energy_above_hull_meV_per_atom": null}, "structure": {"cell": {"a": 3.247, "b": 11.666, "c": 8.517}, "sites": [["Sc", "4c", 0, 0.0538, 0.25], ["Sc", "8f", 0, 0.3719, 0.0529], ["Rh", "4c", 0, 0.7406, 0.25], ["N", "4a", 0, 0, 0]], "relaxed_in": "r²SCAN", "before_relaxation": {"source": "a calculated one from the Alexandria database", "space_group": "Cmcm", "cell": {"a": 3.261, "b": 11.757, "c": 8.538}, "sites": [["Sc", "4c", 0, 0.0528, 0.25], ["Sc", "8f", 0, 0.3723, 0.0515], ["Rh", "4c", 0, 0.741, 0.25], ["N", "4a", 0, 0, 0]]}}, "notes_on_the_results": {"notes": ["The energy above the hull has no value, since the competing phases weren't searched for spins that no one atom holds, which could lower them too. Nor were the elements, so the formation energy may be too low. The crystal's state without spin lies at least 99 meV per atom above the hull, by our list of measured and predicted phases in the same method, and perhaps much more. In a separate calculation of its elastic constants at 0 K, without spin, a strain lowered the structure's energy, so it came out mechanically unstable. These values are for it undistorted.", "The spin density's absolute value adds up to 0.63 μB per formula unit, and the moments within atomic spheres, without their signs, to 0.05. Before it's relaxed, this state lies 1.9 meV per atom below the one without spin, and 1.9 on a finer k-mesh. DFT often gives a metal weak moments that the real one lacks, so this one's may not be real."]}, "run_times": {"relaxation_and_ground_state": ["The learned potential PET-MAD, first guess at the structure, which DFT may not use (10 atoms): 17 s on 4 vCPUs (Intel Xeon).", "r²SCAN single point, 10 runs (10 atoms): from 12 s (240 k-points, light settings) to 69 s (270 k-points, spin-polarised, light settings) on 4 vCPUs (AMD EPYC), summing to 5.2 min.", "r²SCAN single point, 3 runs (spin-polarised, light settings): from 19 s to 24 s (both of those: 20 atoms, 120 k-points) on 16 vCPUs (AMD EPYC), summing to 63 s.", "r²SCAN relaxation (10 atoms, 288 k-points, 6 steps): 17 s on 16 vCPUs (Intel Xeon).", "r²SCAN single point, 19 runs: from 17 s (10 atoms, 128 k-points, light settings) to 8.6 min (20 atoms, 64 k-points, spin-polarised, light settings) on 4 vCPUs (Intel Xeon), summing to 38 min.", "r²SCAN relaxation (10 atoms, 288 k-points, spin-polarised, 5 steps): 2.2 min on 4 vCPUs (Intel Xeon).", "r²SCAN single point with band energies (10 atoms, 600 k-points, bands at 238 k-points, spin-polarised): 3.4 min on 4 vCPUs (Intel Xeon).", "Together these used 3.6 vCPU-hours."]}}